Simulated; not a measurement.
{"formula": "Rb2EuNb2O7", "space_group": "I4/mmm", "property": "magnetic ground state among collinear orders", "method": {"name": "r²SCAN", "program": "dft", "known_error": "On compounds whose moments are Eu's in our tests, it told rightly whether a magnet has a net moment or is an antiferromagnet in 40 of 65, gave a net moment to 25 of the 51 antiferromagnets, and gave moments to all 6 that have no magnetic order. Its competing phases and elements may have used any of our builds. Put on one zero, their energies agreed within 0.13 meV per atom in nine of ten, but about one magnetic run in fifty ended in another state."}, "notes": ["The moments are spins alone, and a site's is that within a sphere whose radius is about 0.4 of its atom's shortest bond.", "r²SCAN can make the volume of a compound of divalent Eu 5% too small.", "r²SCAN can choose the wrong magnetic order in a metal."], "caution": "Some of these results are doubtful; see the notes after them.", "values": {"magnetic_order": "antiferromagnetic", "kind_of_order_is_decided_in_this_method": false, "net_moment_μB_per_formula_unit": 0.0, "site_moments_μB": {"Eu": [6.64, -6.64]}, "list_of_orders": [{"order": "the ground state's order (spins opposed in all of the Eu–Eu pairs at 4.01 Å, none at 5.67 Å and half at 11.57 Å)", "energy_meV_per_magnetic_atom": -4.2}, {"order": "spins opposed in none of the Eu–Eu pairs at 4.01 Å, none at 5.67 Å and all at 11.57 Å", "energy_meV_per_magnetic_atom": -1.2}, {"order": "parallel spins", "energy_meV_per_magnetic_atom": 0}, {"order": "spins opposed in half of the Eu–Eu pairs at 4.01 Å, all at 5.67 Å and half at 11.57 Å", "energy_meV_per_magnetic_atom": 2.5}]}, "structure": {"cell": {"a": 4.009, "c": 22.44}, "sites": [["Rb", "4e", 0, 0, 0.1917], ["Eu", "2a", 0, 0, 0], ["Nb", "4e", 0, 0, 0.4072], ["O", "2b", 0, 0, 0.5], ["O", "4e", 0, 0, 0.3249], ["O", "8g", 0, 0.5, 0.0829]], "relaxed_in": "r²SCAN", "starting_structure": "a calculated one from the Open Quantum Materials Database"}, "ground_state": {"method": "r²SCAN", "program": "dft", "energy_above_hull_meV_per_atom": 0}, "notes_on_the_results": {"notes": ["By their coarse meshes of k-points, the list's energies can be several meV off.", "The magnetic order is undecided, since the lowest states are too close to rank with confidence. One of them has a net moment of 6.8 μB per formula unit, and the values are for another. Spins are opposed in all of the Eu–Eu pairs at 4.01 Å and in none at 5.67 Å. The spins form alternating (110) layers, 2.8 Å apart. The pairs that O bridges at over 140° are Eu–O–Eu at 5.67 Å (180°), all parallel.", "This is the lowest state found from 13 collinear starts. The list's distances and energies, per Eu, are from rougher runs with fewer k-points, on the structure relaxed from parallel spins. With the full k-points, and relaxed only where that promised a gain, this state lies 3.1 meV per Eu below parallel spins. Relaxing this order promised next to no gain, so its structure is the one to which the parallel start relaxed.", "r²SCAN puts europium's filled 4f states too high, which often closes a gap. In that functional the crystal's electrons nearly fill whole bands, so the real one may well be a semiconductor."]}}